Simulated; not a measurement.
{"formula": "RbK2PtO4", "space_group": "I-4m2", "property": "refractive index and optical absorption", "method": {"name": "r²SCAN by independent particles, moved to HSE06's gap, without excitons, local fields, phonons or spin–orbit coupling", "program": "dft", "known_error": "We have no test on magnets, and in our tests on 54 other crystals with direct gaps over 1.2 eV, it missed the refractive index measured below the gap by 3% on average."}, "notes": ["Spin–orbit coupling, which is left out, may change the gap and this spectrum.", "The onsets share the error of HSE06's gap. In our one test on a magnet of a 4d or 5d metal HSE06's gap was about 2 eV wider than the measured one, and in 44 magnetic insulators of 3d metals it missed by 0.7 eV on average.", "The remaining notes are on the crystal's structure and ground state.", "With spin–orbit coupling a gap in r²SCAN is usually too narrow, so it needn't be nearer the real one than the gap without.", "The magnetic orders were compared without spin–orbit coupling, which is strong on Pt, and can change which is lowest.", "r²SCAN can choose the wrong magnetic order, or give one to a crystal that really has none."], "caution": "Some of these results are doubtful; see the notes after them.", "structure": {"cell": {"a": 6.392, "c": 7.218}, "sites": [["Rb", "2a", 0, 0, 0], ["K", "2b", 0, 0, 0.5], ["K", "2c", 0, 0.5, 0.25], ["Pt", "2d", 0, 0.5, 0.75], ["O", "8h", 0.2916, 0.7916, 0.25]], "relaxed_in": "r²SCAN", "starting_structure": "a calculated one from the Alexandria database"}, "values": {"refractive_index_at_long_wavelengths": 2.11, "electronic_permittivity": 4.46, "refractive_index_at_589_nm": 2.52, "refractive_index_at_589_nm_by_polarisation": {"across c": 2.79, "along c": 1.88}, "birefringence_at_long_wavelengths": 0.635, "birefringence_at_589_nm": 0.912, "abbe_number": null, "onset_of_direct_absorption_at_1_per_μm_eV": 2.08, "onset_above_band_gap_eV": 0.04, "onset_of_direct_absorption_at_10_per_μm_eV": 2.34, "direct_absorption_at_589_nm_per_μm": 1.3, "efficiency_of_an_ideal_solar_cell_0.5_μm_thick_by_direct_absorption_percent": 17.5}, "ground_state": {"method": "r²SCAN", "program": "dft", "energy_above_hull_meV_per_atom": 3, "magnetic_order": "antiferromagnetic"}, "notes_on_the_results": {"notes": ["Every transition is moved up by 1.10 eV, which makes the least direct gap 2.06 eV, as in HSE06. The band gap in HSE06 is 2.04 eV, and without phonons nothing is absorbed between the two.", "The transition across r²SCAN's least direct gap is weak: its Kane energy 2|p|²/m is 0.02 eV, as a mean over polarisations (0.03 across c and 0.00 along c). That is summed over the 2 transitions within about 0.03 eV of the lowest. The first transition at that point whose mean Kane energy is 1 eV or more lies 1.74 eV higher.", "The polarisations' onsets lie close together: their spread, from where one reaches 1 per μm to where all do, is 0.05 eV.", "Up to 9 eV, the mean ε₂, smoothed by 0.1 eV, has 6 peaks, of which the lowest in energy and the most prominent are 1.1 at 2.4 eV, 9.5 at 3.0 eV, 4.7 at 4.0 eV and 3.0 at 7.5 eV.", "Light of 589 nm lies above the direct gap, so the index there is the real part of a complex one, which we haven't tested and which can change fast with the wavelength. The mean index rises by 0.4658 from 656 to 486 nm, for an Abbe number of 3.3, which doesn't count, since the crystal absorbs at or near those wavelengths.", "Sunlight (AM1.5G) offers 13.7 mA/cm² above the band gap of 2.04 eV, of which a film 500 nm thick on a mirror, with no reflection at its front, absorbs 11.0. With only the radiative loss of a perfect absorber with that gap, a film's efficiency would be 17.5%. That is as uncertain as the absorption near the edge.", "The shift exceeds the gap that it corrects, so the strength of the absorption near the edge is uncertain. Where that absorption is strong, the index is uncertain too, even at long wavelengths. In a magnet one shift for all transitions is crude, and those within an ion's own shell, which colour many such crystals, are missing. If p, d or f levels of Pt form a band edge, spin–orbit coupling mixes them, which can brighten a weak or forbidden transition, though not one that parity forbids.", "The remaining notes are on the crystal's structure and ground state.", "Without a U, the gap in r²SCAN of a compound with moments on an open d shell can be several times too narrow."]}, "run_times": {"this_property": ["HSE06 single point (16 atoms, 32 k-points, spin-polarised): 35 s on 16 vCPUs (Intel Xeon).", "r²SCAN single point with independent-particle optics (16 atoms, 128 k-points, 138 bands, k·p interpolation between the k-points, spin-polarised): 3.6 min on 4 vCPUs (Intel Xeon).", "r²SCAN single point with independent-particle optics (16 atoms, 128 k-points, 1 k-point for the optics, 33 empty bands, spin-polarised): 86 s on 4 vCPUs (Intel Xeon).", "Together these used 29 vCPU-minutes."]}}